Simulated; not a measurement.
{"formula": "K4La3ScS8", "space_group": "R-3m", "property": "refractive index and optical absorption", "method": {"name": "r²SCAN+rVV10 by independent particles, moved to HSE06's gap, without excitons, local fields, phonons or spin–orbit coupling", "program": "dft", "known_error": "In our tests on 54 crystals with direct gaps over 1.2 eV, it missed the refractive index measured below the gap by 3% on average, while Abbe numbers were about a quarter too high, and absorption near the edge was often only half the measured."}, "notes": ["r²SCAN+rVV10 misplaces the f levels of La, so the transitions from or to them are unreliable.", "The onsets share the error of HSE06's gap. In our tests on 150 semiconductors to which it gave 1 to 4 eV, HSE06 missed the measured gap by 0.3 eV on average, and was up to about 1 eV too narrow in ionic ones.", "The remaining notes are on the crystal's structure and ground state.", "The gap in r²SCAN+rVV10 is typically 20 to 30% too narrow, by our tests."], "values": {"refractive_index_at_long_wavelengths": 2.18, "electronic_permittivity": 4.73, "refractive_index_at_589_nm": 2.29, "refractive_index_at_589_nm_by_polarisation": {"across c": 2.35, "along c": 2.18}, "birefringence_at_long_wavelengths": 0.127, "birefringence_at_589_nm": 0.163, "abbe_number": 13, "onset_of_direct_absorption_at_1_per_μm_eV": 3.42, "onset_above_band_gap_eV": 0.3, "onset_of_direct_absorption_at_10_per_μm_eV": 3.67, "direct_absorption_at_589_nm_per_μm": 0, "efficiency_of_an_ideal_solar_cell_0.5_μm_thick_by_direct_absorption_percent": 1.7}, "structure": {"cell": {"a": 8.326, "c": 21.782}, "sites": [["K", "3a", 0, 0, 0], ["K", "9e", 0.5, 0, 0], ["La", "9d", 0.5, 0, 0.5], ["Sc", "3b", 0, 0, 0.5], ["S", "6c", 0, 0, 0.2386], ["S", "18h", 0.1557, 0.8443, 0.5679]], "relaxed_in": "r²SCAN+rVV10", "starting_structure": "a calculated one from the Alexandria database"}, "ground_state": {"method": "r²SCAN+rVV10", "program": "dft", "energy_above_hull_meV_per_atom": 32, "magnetic_order": "none"}, "notes_on_the_results": {"notes": ["Every transition is moved up by 0.59 eV, which makes the least direct gap 3.12 eV, as in HSE06. That is also its band gap. The calculated cell is nearly 4 copies of a smaller one, whose bands it folds together, so the least direct gap here may be an indirect gap of that smaller cell.", "The transition across r²SCAN+rVV10's least direct gap, at Γ in this cell's folded zone, is weak: its Kane energy 2|p|²/m is 0.09 eV, as a mean over polarisations (0.13 across c and 0.00 along c). That is summed over the 2 transitions within about 0.03 eV of the lowest. The first transition at that point whose mean Kane energy is 1 eV or more lies 0.30 eV higher.", "Direct absorption that is under 1 per μm, but can still matter in a thick piece, begins at the least direct gap of 3.12 eV.", "Some polarisation reaches 1 per μm at 3.41 eV, and at 3.58 eV all of them do, a spread of 0.17 eV. By axis, it is first reached at 3.41 eV across c and 3.58 eV along c.", "Up to 10 eV, the mean ε₂, smoothed by 0.1 eV, has peaks of 5.6 at 5.2 eV, 5.0 at 5.9 eV and 7.0 at 7.6 eV.", "Sunlight (AM1.5G) offers 1.3 mA/cm² above the band gap of 3.12 eV, of which a film 500 nm thick on a mirror, with no reflection at its front, absorbs 0.7. With only the radiative loss of a perfect absorber with that gap, a film's efficiency would be 1.7%."]}, "run_times": {"this_property": ["HSE06 single point with band energies (16 atoms, 3×3×3 k-mesh, bands at 4 k-points): 40 s on 16 vCPUs (Intel Xeon).", "r²SCAN+rVV10 single point with independent-particle optics (16 atoms, 50 k-points, 183 bands, k·p interpolation between the k-points): 89 s on 4 vCPUs (Intel Xeon).", "r²SCAN+rVV10 single point with independent-particle optics (16 atoms, 50 k-points, 1 k-point for the optics, 75 empty bands): 47 s on 4 vCPUs (Intel Xeon).", "Together these used 20 vCPU-minutes."]}}